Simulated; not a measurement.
{"formula": "PtSi64", "space_group": "R-3m", "property": "effective masses", "method": {"name": "r²SCAN without spin–orbit coupling or phonons, as the bare bands' conductivity masses, averaged over each edge's carriers at 300 K", "program": "The DFT code and BoltzTraP2 26.3.1", "known_error": "In our tests against HSE06 with spin–orbit coupling, r²SCAN's mean masses were 8% off for the electrons of 12 semiconductors and 13% off for the holes of nine, which were mostly too light."}, "notes": ["A carrier's mass is the harmonic mean over directions.", "The distance to the next band is the least at one k-point, among the states within 0.1 eV of the edge.", "Spin–orbit coupling on its heavy atoms can change the masses markedly.", "Spin–orbit coupling splits a degenerate valence top, and can make the holes' density-of-states mass lighter.", "The calculated cell is nearly 32 copies of a smaller one. That folds the bands, so the next band can be the same one, brought from another wavevector.", "The remaining notes are on the crystal's structure and ground state.", "In an intermetallic compound, boride, carbide or silicide of a transition metal, the gap in r²SCAN can be too wide as well as too narrow."], "values": {"electron_mass_mₑ": 0.39, "electron_masses_by_direction_mₑ": {"in the ab plane": 0.41, "along c": 0.34}, "electron_density_of_states_mass_mₑ": 1.6, "effective_density_of_conduction_states_at_300_K_per_cm3": 5.1e+19, "distance_to_the_next_conduction_band_eV": 0.0, "hole_mass_mₑ": 0.34, "hole_masses_by_direction_mₑ": {"in the ab plane": 0.26, "along c": 1.1}, "hole_density_of_states_mass_mₑ": 1.3, "effective_density_of_valence_states_at_300_K_per_cm3": 3.6e+19, "distance_to_the_next_valence_band_eV": 0.0}, "structure": {"cell": {"a": 15.456, "c": 18.919}, "sites": [["Pt", "3a", 0, 0, 0], ["Si", "6c", 0, 0, 0.1847], ["Si", "6c", 0, 0, 0.3102], ["Si", "18h", 0.0829, 0.9171, 0.3534], ["Si", "18h", 0.0829, 0.9171, 0.4784], ["Si", "18h", 0.0846, 0.9154, 0.8534], ["Si", "18h", 0.0884, 0.9116, 0.9777], ["Si", "18h", 0.1648, 0.8352, 0.6425], ["Si", "18h", 0.1666, 0.8334, 0.5182], ["Si", "36i", 0.0002, 0.2499, 0.3133], ["Si", "36i", 0.0005, 0.2507, 0.8113]], "relaxed_in": "r²SCAN", "starting_structure": "a calculated one from the Open Quantum Materials Database"}, "ground_state": {"method": "r²SCAN", "program": "dft", "energy_above_hull_meV_per_atom": 38, "magnetic_order": "none"}, "notes_on_the_results": {"notes": ["Two bands meet at the valence top, to within 5 meV."]}, "run_times": {"this_property": ["r²SCAN single point with band energies, 7 runs (65 atoms, 3×3×3 k-mesh): from 12 s (bands at 2 k-points) to 2.5 min (bands at 320 k-points) on 16 vCPUs (AMD EPYC), summing to 10 min.", "BoltzTraP2, band interpolation and Boltzmann transport (65 atoms, 10 bands, 564 irreducible k-points): 8 s on 4 vCPUs (Intel Xeon).", "Together these used 2.7 vCPU-hours."]}}